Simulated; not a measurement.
{"formula": "BaHg2", "space_group": "P6/mmm", "property": "electric field gradients and quadrupole couplings", "method": {"name": "r²SCAN", "program": "dft", "known_error": "These runs use's own PAW data, which differ from the ground state's."}, "notes": ["The gradients are for atoms at rest. Vzz is the tensor's principal value of largest size. A coupling is the size of eQVzz/h, for the isotope's tabulated quadrupole moment Q (Stone, IAEA, INDC(NDS)-0833, 2021).", "Spin–orbit coupling is left out, which can move the gradients at and beside Hg. In our tests it moved some heavy elements' by next to nothing, and Bi's in Bi₂Se₃ by over half.", "We haven't compared a gradient at Hg with measurement, so the known error doesn't cover it."], "caution": "Some of these results are doubtful; see the notes after them.", "structure": {"cell": {"a": 5.158, "c": 4.198}, "sites": [["Ba", "1a", 0, 0, 0], ["Hg", "2d", "1/3", "2/3", 0.5]], "relaxed_in": "r²SCAN", "starting_structure": "a calculated one from the Open Quantum Materials Database"}, "values": {"sites": {"Ba": {"Vzz_1e21_V_per_m2": null}, "Hg": {"Vzz_1e21_V_per_m2": 34.9, "asymmetry": 0.0, "Vzz_axis": "along c", "isotope": "201Hg", "quadrupole_coupling_size_MHz": 326, "highest_NQR_line_MHz": 163}}}, "ground_state": {"method": "r²SCAN", "program": "dft", "energy_above_hull_meV_per_atom": 0, "magnetic_order": "none"}, "notes_on_the_results": {"notes": ["In 10²¹ V/m², Vzz comes out as −0.23 (asymmetry 0.00) at Ba. That isn't given as a value, since it changes much with the k-points.", "The remaining notes are on the crystal's structure and ground state.", "The crystal's relaxation began in space group Imma with 6 atoms in the primitive cell, and ended within 0.03 Å of the higher symmetry of space group P6/mmm."]}, "run_times": {"this_property": ["r²SCAN single point with electric field gradients (3 atoms, 13,068 k-points): 1.7 min on 4 vCPUs (Intel Xeon).", "r²SCAN single point with electric field gradients on a coarser k-mesh as a check (3 atoms, 5,120 k-points): 74 s on 4 vCPUs (Intel Xeon).", "Together these used 12 vCPU-minutes."]}}